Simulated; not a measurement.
{"formula": "CaCo4Ge6", "space_group": "I-42m", "property": "relaxed structure and formation energy", "method": {"name": "r²SCAN", "program": "dft", "known_error": "On alloys and other crystals with few anions or none in our tests, it missed measured formation enthalpies by 0.05 eV per atom and volumes by 1.5% on average. Its competing phases and elements may have used any of our builds. Put on one zero, their energies agreed within 0.13 meV per atom in nine of ten, but about one magnetic run in fifty ended in another state."}, "notes": ["A learned potential took the relaxation's first steps, and DFT finished it. No distortion of lower symmetry was looked for, except any that an order of spins or orbitals brings, so the crystal may be unstable against one.", "The hull is built from a list of measured and predicted phases of these elements, in the same method. Most of those were relaxed by a learned potential and then loosely by DFT, which in a few left the potential's cell as it was.", "In our tests the cohesive energies of 22 transition metals missed by 0.4 eV per atom on average, and a compound carries its elements' errors in proportion.", "The states at the Fermi level are averaged over about 0.1 eV.", "A label such as Ge1 counts that element's sites, in the structure's order.", "The formation energy is relative to fcc Ca, ferromagnetic fcc Co (lower in r²SCAN than its usual form) and diamond Ge.", "Our list of phases has no other structure of this formula, so none was compared.", "r²SCAN puts the magnetic metals Cr, Fe and Co too low in energy beside many of their compounds, so one that has been made can seem unstable, most of all where that element is among its competing phases. In our tests, the formation energies of CoSb, Co₂P, Zr₂Co, HfCo₂, FeGe, FeSi and Cr₃Si lay about 0.1 to 0.2 eV per atom above measured ones, but those of Pt's alloys with Cr or Fe (CrPt₃, FePt, FePt₃ and Fe₃Pt) lay about as far below."], "values": {"formation_energy_eV_per_atom": -0.225, "energy_above_hull_meV_per_atom": 4, "cohesive_energy_eV_per_atom": 4.25, "band_gap_eV": 0.0, "states_at_fermi_level_per_eV_per_atom": 0.33, "unenhanced_sommerfeld_coefficient_mJ_per_K2_per_mol_of_atoms": 0.78, "density_g_per_cm3": 7.15, "volume_Å3_per_atom": 15.02, "magnetic_order": "none", "dimensions_of_bonding": 3, "is_polar": false, "nearest_neighbours_Å": {"Co–Ge": 2.27, "Ca–Co": 2.99}, "neighbours": {"Ca": "4 Co at 2.99 Å and 12 Ge (4 at 3.01, 4 at 3.11 and 4 at 3.30 Å)", "Co": "6 Ge (1 at 2.27, 2 at 2.38 and 3 at 2.42 Å), 2 Co at 2.57 Å and 1 Ca at 2.99 Å", "Ge1": "4 Co at 2.42 Å, 4 Ge at 2.85 Å and 2 Ca at 3.11 Å", "Ge2": "4 Co (1 at 2.27, 2 at 2.38 and 1 at 2.42 Å), 3 Ge (2 at 2.85 and 1 at 3.14 Å) and 2 Ca at 3.01 and 3.30 Å"}, "lowest_mixture_of_other_formulas": [{"formula": "CoGe", "space_group": "Pnma", "share_of_atoms": 0.727, "formation_energy_eV_per_atom": -0.104, "structure_is_by_analogy": true}, {"formula": "CaGe2", "space_group": "R-3m", "share_of_atoms": 0.273, "formation_energy_eV_per_atom": -0.56, "structure_is_from": "the Materials Project"}], "energy_above_that_mixture_meV_per_atom": 4}, "structure": {"cell": {"a": 6.226, "c": 8.524}, "sites": [["Ca", "2a", 0, 0, 0], ["Co", "8i", 0.1709, 0.1709, 0.4153], ["Ge", "4c", 0, 0.5, 0], ["Ge", "8i", 0.1783, 0.1783, 0.6987]], "relaxed_in": "r²SCAN", "before_relaxation": {"source": "a calculated one from the Open Quantum Materials Database", "space_group": "I-42m", "cell": {"a": 6.278, "c": 8.609}, "sites": [["Ca", "2a", 0, 0, 0], ["Co", "8i", 0.1709, 0.1709, 0.416], ["Ge", "4c", 0, 0.5, 0], ["Ge", "8i", 0.1787, 0.1787, 0.6998]]}}, "notes_on_the_results": {"notes": ["The relaxed crystal is itself among the listed phases, one built by analogy with a form of MgCo₄Ge₆.", "No lower state came from starting with parallel or opposed spins."]}, "run_times": {"relaxation_and_ground_state": ["The learned potential PET-OMat, first guess at the structure, which DFT may not use (11 atoms): 14 s on 4 vCPUs (AMD EPYC).", "r²SCAN single point, 7 runs (11 atoms): from 13 s (192 k-points, light settings) to 37 s (192 k-points, spin-polarised, light settings) on 4 vCPUs (AMD EPYC), summing to 2.8 min.", "r²SCAN single point, 4 runs (spin-polarised, light settings): from 13 s (11 atoms, 192 k-points) to 19 s (22 atoms, 96 k-points) on 16 vCPUs (AMD EPYC), summing to 61 s.", "r²SCAN relaxation (11 atoms, 6×6×6 k-mesh, 6 steps): 14 s on 16 vCPUs (AMD EPYC).", "r²SCAN single point with band energies (11 atoms, 7×7×7 k-mesh, bands at 145 k-points): 18 s on 16 vCPUs (AMD EPYC).", "Together these used 37 vCPU-minutes."]}}